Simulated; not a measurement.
{"formula": "La3FeInS7", "space_group": "P6_3", "property": "shifts of the vibrations at Γ with pressure", "method": {"name": "harmonic modes at Γ, from force constants by displacements in r²SCAN, in cells with 2% less and more volume, with the shape and atoms relaxed, in the same magnetic order", "program": "The DFT code, with our own scripts for the modes and their slopes", "known_error": "We haven't tested a magnet's slopes against measurement, but in 14 insulators without moments, half of 62 measured slopes, all under 10 cm⁻¹ per GPa, were met within 0.4."}, "notes": ["A Grüneisen parameter is −d ln ν/d ln V, and a slope is that times the frequency over the bulk modulus, both at zero pressure and 0 K.", "Under 50 cm⁻¹ neither a Grüneisen parameter nor a slope counts as a value, since a small error in the forces can change them much.", "In our tests, two codes' Grüneisen parameters differed by up to 0.15 for lines above 170 cm⁻¹, and mostly by up to 0.4 for those from 90 to 150, and none under 90 was compared. For a line near 90 cm⁻¹ that pressure softens fast, they were −5.9 and −4.4.", "Polar modes are taken at their transverse frequencies.", "The magnetic order lowers the symmetry, and so splits some lines. Their means are given.", "The remaining notes are on the crystal's structure and ground state.", "r²SCAN can choose the wrong magnetic order, or give one to a crystal that really has none."], "caution": "The crystal's structure or ground state is in some doubt; see the notes after the results.", "values": {"highest_mode_slope_cm-1_per_GPa": 6.8, "highest_mode_gruneisen_parameter": 1.05, "least_gruneisen_parameter_of_modes_from_50_cm-1": -0.2, "modes": [{"frequency_cm-1": 47, "symmetry": "A", "allowed_in": "Raman and infrared", "gruneisen_parameter": null, "slope_cm-1_per_GPa": null, "kinetic_energy_and_motion": "La 83%"}, {"frequency_cm-1": 66, "symmetry": "E2", "allowed_in": "Raman", "gruneisen_parameter": -0.1, "slope_cm-1_per_GPa": -0.1, "kinetic_energy_and_motion": "In 56%, La 25%, S 17%"}, {"frequency_cm-1": 69, "symmetry": "E1", "allowed_in": "Raman and infrared", "gruneisen_parameter": -0.2, "slope_cm-1_per_GPa": -0.3, "kinetic_energy_and_motion": "La 71%, In 19%"}, {"frequency_cm-1": 71, "symmetry": "E2", "allowed_in": "Raman", "gruneisen_parameter": 0.5, "slope_cm-1_per_GPa": 0.6, "kinetic_energy_and_motion": "La 84%"}, {"frequency_cm-1": 76, "symmetry": "B", "allowed_in": "neither Raman nor infrared", "gruneisen_parameter": 0.4, "slope_cm-1_per_GPa": 0.5, "kinetic_energy_and_motion": "La 74%, In 15%"}, {"frequency_cm-1": 77, "symmetry": "A", "allowed_in": "Raman and infrared", "gruneisen_parameter": 1.0, "slope_cm-1_per_GPa": 1.5, "kinetic_energy_and_motion": "Fe 58%, S 26%"}, {"frequency_cm-1": 79, "symmetry": "B", "allowed_in": "neither Raman nor infrared", "gruneisen_parameter": 1.4, "slope_cm-1_per_GPa": 1.9, "kinetic_energy_and_motion": "La 68%, In 20%"}, {"frequency_cm-1": 81, "symmetry": "E1", "allowed_in": "Raman and infrared", "gruneisen_parameter": 1.0, "slope_cm-1_per_GPa": 1.5, "kinetic_energy_and_motion": "La 47%, In 30%, S 15%"}, {"frequency_cm-1": 87, "symmetry": "E2", "allowed_in": "Raman", "gruneisen_parameter": 0.8, "slope_cm-1_per_GPa": 1.2, "kinetic_energy_and_motion": "La 74%"}, {"frequency_cm-1": 94, "symmetry": "E1", "allowed_in": "Raman and infrared", "gruneisen_parameter": 1.4, "slope_cm-1_per_GPa": 2.3, "kinetic_energy_and_motion": "La 45%, Fe 28%"}, {"frequency_cm-1": 100, "symmetry": "E2", "allowed_in": "Raman", "gruneisen_parameter": 1.8, "slope_cm-1_per_GPa": 3.2, "kinetic_energy_and_motion": "La 48%, Fe 27%, S 20%"}, {"frequency_cm-1": 113, "symmetry": "E2", "allowed_in": "Raman", "gruneisen_parameter": 1.4, "slope_cm-1_per_GPa": 2.8, "kinetic_energy_and_motion": "Fe 54%, La 33%"}, {"frequency_cm-1": 119, "symmetry": "E1", "allowed_in": "Raman and infrared", "gruneisen_parameter": 1.4, "slope_cm-1_per_GPa": 3.0, "kinetic_energy_and_motion": "S 51%, La 38%"}, {"frequency_cm-1": 122, "symmetry": "A", "allowed_in": "Raman and infrared", "gruneisen_parameter": 0.7, "slope_cm-1_per_GPa": 1.6, "kinetic_energy_and_motion": "In 47%, La 34%, S 16%"}, {"frequency_cm-1": 133, "symmetry": "B", "allowed_in": "neither Raman nor infrared", "gruneisen_parameter": 1.6, "slope_cm-1_per_GPa": 3.8, "kinetic_energy_and_motion": "La 76%, Fe 19%"}, {"frequency_cm-1": 137, "symmetry": "B", "allowed_in": "neither Raman nor infrared", "gruneisen_parameter": 0.7, "slope_cm-1_per_GPa": 1.6, "kinetic_energy_and_motion": "La 42%, In 35%"}, {"frequency_cm-1": 146, "symmetry": "A", "allowed_in": "Raman and infrared", "gruneisen_parameter": 0.8, "slope_cm-1_per_GPa": 2.2, "kinetic_energy_and_motion": "S 61%, Fe 29%; stretches Fe–S"}, {"frequency_cm-1": 147, "symmetry": "E1", "allowed_in": "Raman and infrared", "gruneisen_parameter": 0.6, "slope_cm-1_per_GPa": 1.6, "kinetic_energy_and_motion": "S 67%, La 20%"}, {"frequency_cm-1": 161, "symmetry": "B", "allowed_in": "neither Raman nor infrared", "gruneisen_parameter": 1.5, "slope_cm-1_per_GPa": 4.3, "kinetic_energy_and_motion": "S 60%, Fe 32%"}, {"frequency_cm-1": 162, "symmetry": "A", "allowed_in": "Raman and infrared", "gruneisen_parameter": 1.3, "slope_cm-1_per_GPa": 3.9, "kinetic_energy_and_motion": "S 58%, La 38%"}, {"frequency_cm-1": 166, "symmetry": "E2", "allowed_in": "Raman", "gruneisen_parameter": 0.6, "slope_cm-1_per_GPa": 1.7, "kinetic_energy_and_motion": "S 91%; stretches Fe–S"}, {"frequency_cm-1": 169, "symmetry": "B", "allowed_in": "neither Raman nor infrared", "gruneisen_parameter": 1.2, "slope_cm-1_per_GPa": 3.7, "kinetic_energy_and_motion": "S 43%, Fe 26%, La 26%"}, {"frequency_cm-1": 173, "symmetry": "E1", "allowed_in": "Raman and infrared", "gruneisen_parameter": 1.0, "slope_cm-1_per_GPa": 3.1, "kinetic_energy_and_motion": "S 67%, Fe 23%; stretches Fe–S"}, {"frequency_cm-1": 177, "symmetry": "A", "allowed_in": "Raman and infrared", "gruneisen_parameter": 1.35, "slope_cm-1_per_GPa": 4.3, "kinetic_energy_and_motion": "La 56%, S 39%"}, {"frequency_cm-1": 184, "symmetry": "E2", "allowed_in": "Raman", "gruneisen_parameter": 1.16, "slope_cm-1_per_GPa": 3.9, "kinetic_energy_and_motion": "S 82%"}, {"frequency_cm-1": 202, "symmetry": "E1", "allowed_in": "Raman and infrared", "gruneisen_parameter": 1.43, "slope_cm-1_per_GPa": 5.2, "kinetic_energy_and_motion": "S 88%"}, {"frequency_cm-1": 204, "symmetry": "E2", "allowed_in": "Raman", "gruneisen_parameter": 0.99, "slope_cm-1_per_GPa": 3.7, "kinetic_energy_and_motion": "S 97%"}, {"frequency_cm-1": 204, "symmetry": "A", "allowed_in": "Raman and infrared", "gruneisen_parameter": 1.2, "slope_cm-1_per_GPa": 4.5, "kinetic_energy_and_motion": "S 87%"}, {"frequency_cm-1": 218, "symmetry": "E2", "allowed_in": "Raman", "gruneisen_parameter": 1.35, "slope_cm-1_per_GPa": 5.3, "kinetic_energy_and_motion": "S 93%"}, {"frequency_cm-1": 219, "symmetry": "E1", "allowed_in": "Raman and infrared", "gruneisen_parameter": 1.73, "slope_cm-1_per_GPa": 6.9, "kinetic_energy_and_motion": "S 92%"}, {"frequency_cm-1": 223, "symmetry": "A", "allowed_in": "Raman and infrared", "gruneisen_parameter": 2.53, "slope_cm-1_per_GPa": 10.2, "kinetic_energy_and_motion": "S 90%"}, {"frequency_cm-1": 229, "symmetry": "B", "allowed_in": "neither Raman nor infrared", "gruneisen_parameter": 1.16, "slope_cm-1_per_GPa": 4.8, "kinetic_energy_and_motion": "S 92%"}, {"frequency_cm-1": 231, "symmetry": "E2", "allowed_in": "Raman", "gruneisen_parameter": 1.55, "slope_cm-1_per_GPa": 6.5, "kinetic_energy_and_motion": "S 90%"}, {"frequency_cm-1": 237, "symmetry": "B", "allowed_in": "neither Raman nor infrared", "gruneisen_parameter": 1.62, "slope_cm-1_per_GPa": 6.9, "kinetic_energy_and_motion": "S 96%"}, {"frequency_cm-1": 243, "symmetry": "E1", "allowed_in": "Raman and infrared", "gruneisen_parameter": 1.54, "slope_cm-1_per_GPa": 6.8, "kinetic_energy_and_motion": "S 89%"}, {"frequency_cm-1": 245, "symmetry": "B", "allowed_in": "neither Raman nor infrared", "gruneisen_parameter": 1.2, "slope_cm-1_per_GPa": 5.3, "kinetic_energy_and_motion": "S 92%; stretches Fe–S"}, {"frequency_cm-1": 261, "symmetry": "B", "allowed_in": "neither Raman nor infrared", "gruneisen_parameter": 0.58, "slope_cm-1_per_GPa": 2.8, "kinetic_energy_and_motion": "S 97%"}, {"frequency_cm-1": 268, "symmetry": "A", "allowed_in": "Raman and infrared", "gruneisen_parameter": 0.2, "slope_cm-1_per_GPa": 1.0, "kinetic_energy_and_motion": "S 97%; stretches Fe–S"}, {"frequency_cm-1": 274, "symmetry": "E2", "allowed_in": "Raman", "gruneisen_parameter": 1.57, "slope_cm-1_per_GPa": 7.8, "kinetic_energy_and_motion": "S 97%"}, {"frequency_cm-1": 282, "symmetry": "E1", "allowed_in": "Raman and infrared", "gruneisen_parameter": 1.41, "slope_cm-1_per_GPa": 7.2, "kinetic_energy_and_motion": "S 94%"}, {"frequency_cm-1": 312, "symmetry": "E1", "allowed_in": "Raman and infrared", "gruneisen_parameter": 0.78, "slope_cm-1_per_GPa": 4.4, "kinetic_energy_and_motion": "S 86%; stretches In–S"}, {"frequency_cm-1": 319, "symmetry": "E2", "allowed_in": "Raman", "gruneisen_parameter": 0.75, "slope_cm-1_per_GPa": 4.3, "kinetic_energy_and_motion": "S 83%, In 16%; stretches In–S"}, {"frequency_cm-1": 322, "symmetry": "A", "allowed_in": "Raman and infrared", "gruneisen_parameter": 0.55, "slope_cm-1_per_GPa": 3.2, "kinetic_energy_and_motion": "S 97%; stretches In–S"}, {"frequency_cm-1": 326, "symmetry": "B", "allowed_in": "neither Raman nor infrared", "gruneisen_parameter": 0.5, "slope_cm-1_per_GPa": 3.0, "kinetic_energy_and_motion": "S 96%; stretches In–S"}, {"frequency_cm-1": 357, "symmetry": "A", "allowed_in": "Raman and infrared", "gruneisen_parameter": 1.08, "slope_cm-1_per_GPa": 7.0, "kinetic_energy_and_motion": "S 86%; stretches In–S"}, {"frequency_cm-1": 357, "symmetry": "B", "allowed_in": "neither Raman nor infrared", "gruneisen_parameter": 1.05, "slope_cm-1_per_GPa": 6.8, "kinetic_energy_and_motion": "S 86%; stretches In–S"}], "bulk_modulus_GPa": 55, "percent_change_of_axes_for_1_percent_of_volume": {"a": 0.27, "c": 0.45}}, "structure": {"cell": {"a": 10.179, "c": 6.337}, "sites": [["La", "6c", 0.1497, 0.3737, 0], ["Fe", "2a", 0, 0, 0.3109], ["In", "2b", "1/3", "2/3", 0.4275], ["S", "2b", "1/3", "2/3", 0.8067], ["S", "6c", 0.0829, 0.5683, 0.2613], ["S", "6c", 0.0939, 0.2268, 0.5722]], "relaxed_in": "r²SCAN", "starting_structure": "a measured one from the Crystallography Open Database"}, "ground_state": {"method": "r²SCAN", "program": "dft", "energy_above_hull_meV_per_atom": 13, "magnetic_order": "antiferromagnetic", "kind_of_order_is_decided_in_this_method": false}, "notes_on_the_results": {"notes": ["A separate calculation of its harmonic spectrum, by frozen waves, found no imaginary mode at its own wavevectors.", "The remaining notes are on the crystal's structure and ground state.", "The magnetic order is undecided, since the states that were compared may fill their orbitals differently.", "A distortion to a lower symmetry strains the crystal by up to 0.6% and shifts atoms by up to 0.04 Å, which is averaged out in the structure that is given.", "Without a U, the gap in r²SCAN of a compound with moments on an open d shell can be several times too narrow."]}, "run_times": {"this_property": ["r²SCAN relaxation in a fixed cell, 9 runs (48 atoms, 40 k-points, spin-polarised): from 5.2 min (3 steps) to 24 min (5 steps) on 16 vCPUs, summing to 1.8 h.", "r²SCAN finite-difference Γ-point phonons with their ground state, 3 runs (48 atoms, 24 k-points, spin-polarised): 3.2 to 4.1 h each on 16 vCPUs (AMD EPYC), summing to 11 h.", "Together these used 198 vCPU-hours."]}}